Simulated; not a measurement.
{"formula": "Ba2NdAlO5", "space_group": "P2_1", "property": "effective masses", "method": {"name": "r²SCAN without spin–orbit coupling or phonons, as the bare bands' conductivity masses, averaged over each edge's carriers at 300 K", "program": "Our DFT code and BoltzTraP2 26.3.1"}, "notes": ["A carrier's mass is the harmonic mean over directions.", "The distance to the next band is the least at one k-point, among the states within 0.1 eV of the edge.", "Real 4f levels, which are left out, can lie within the gap, and then take the place of a band edge.", "Values are capped at 50 mₑ. A heavier mass is only rough, and the interpolation's noise can make it far too light.", "Coordinates of k are in the reciprocal axes of the conventional cell.", "The remaining notes are on the crystal's structure and ground state.", "Nd is calculated as trivalent, with its 4f electrons held in the core, so their moment and levels are left out. Its PAW file is pslibrary's, regenerated with an added f projector that was set by agreement with VASP.", "The gap in r²SCAN is usually too narrow, but the 4f levels that are left out, above all Pr's and Tb's, can really lie inside a wide gap, and make the real one narrower still."], "caution": "Some of these results are doubtful; see the notes after them.", "structure": {"cell": {"a": 7.371, "b": 6.145, "c": 7.567, "beta": 118.19}, "sites": [["Ba", "2a", 0.1379, 0, 0.3967], ["Ba", "2a", 0.2984, 0.5027, 0.1448], ["Nd", "2a", 0.4048, 0.4981, 0.6703], ["Al", "2a", 0.17, 0.9837, 0.8349], ["O", "2a", 0.0904, 0.5221, 0.3501], ["O", "2a", 0.2193, 0.016, 0.0862], ["O", "2a", 0.2305, 0.7143, 0.7981], ["O", "2a", 0.3156, 0.1716, 0.7759], ["O", "2a", 0.4988, 0.7655, 0.5144]], "relaxed_in": "r²SCAN", "starting_structure": "a calculated one from the Materials Project"}, "values": {"electron_mass_mₑ": 0.57, "electron_masses_by_direction_mₑ": {"along b": 0.51, "at 2° from [101]": 0.54, "along [10−1]": 0.71}, "electron_density_of_states_mass_mₑ": 0.55, "effective_density_of_conduction_states_at_300_K_per_cm3": 1e+19, "conduction_bottom_at": "Γ", "distance_to_the_next_conduction_band_eV": 0.33, "hole_mass_mₑ": 11, "hole_masses_by_direction_mₑ": {"along b": 4.2, "at 16° from a": 31, "at 16° from the normal to the ab plane": "over 50"}, "hole_density_of_states_mass_mₑ": 12, "effective_density_of_valence_states_at_300_K_per_cm3": 1.1e+21, "valence_top_at": "zone-boundary point k = (0, 0, 0.5)", "distance_to_the_next_valence_band_eV": 0.05}, "ground_state": {"method": "r²SCAN", "program": "our DFT code", "energy_above_hull_meV_per_atom": 14, "magnetic_order_without_4f_moments": "none"}, "notes_on_the_results": {"notes": ["Holes, whose edge lies at the zone-boundary point k = (0, 0, 0.5): 4.18 mₑ along b, 30.9 at 16° from a and 85 at 16° from the normal to the ab plane, with a harmonic mean of 10.6. Their density-of-states mass, with all bands and valleys, is 12.1 mₑ. At the edge's own wavevector, the next band lies 0.10 eV lower. Among the states within 0.1 eV of the edge, that vertical distance falls to about 0.05 eV."], "on_the_method": {"known_error": "We have no test on bands as narrow as its holes', whose masses depend strongly on the functional, and whose real carriers often hop as small polarons."}}, "run_times": {"this_property": ["Our DFT code, r²SCAN single point with band energies, 5 runs (18 atoms, 36 k-points): from 14 s (bands at 65 k-points) to 31 s (bands at 320 k-points) on 16 vCPUs (AMD EPYC), summing to 2.0 min.", "BoltzTraP2, band interpolation and Boltzmann transport (18 atoms, 9 bands, 457 irreducible k-points): 7 s on 4 vCPUs (Intel Xeon).", "Together these used 33 vCPU-minutes."]}}